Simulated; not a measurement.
{"formula": "Ag3HfF7", "space_group": "Cm", "property": "point defect", "of": {"defect": "Ag vacancy", "site": ["Ag", "4b", 0.0086, 0.2142, 0.6043]}, "method": {"name": "HSE06 supercell at one k-point, with the atoms held where r²SCAN left them after a search in PBEsol, and corrected for its size", "program": "VASP 6.6.1, with our DFT code for the band gap and the permittivities, and pydefect 0.10.1 for the correction", "known_error": "This sort of defect wasn't checked systematically, but donors' levels deeper than 0.1 eV were 0.3 eV from measured ones on average, and anion vacancies' 0.5 eV; it binds localised holes less deeply than our study in r²SCAN, by up to 2 eV in the widest gaps."}, "notes": ["The remaining notes are on the crystal's structure and ground state.", "r²SCAN puts Cu's and Ag's filled d levels too high, so such a compound's gap is typically 1 to 2 eV too narrow, and can close."], "caution": "Some of these results are doubtful; see the notes after them.", "values": {"host_band_gap_eV": 3.49, "stable_charges": [0, -1], "further_charges_may_be_stable": true, "transition_levels": [{"charges": "0/-1", "above_valence_band_eV": 0.8, "below_conduction_band_eV": 2.69}]}, "structure": {"cell": {"a": 7.723, "b": 7.587, "c": 6.26, "beta": 119.99}, "sites": [["Ag", "2a", 0, 0, 0], ["Ag", "4b", 0.0086, 0.2142, 0.6043], ["Hf", "2a", 0.5547, 0, 0.1056], ["F", "2a", 0.3402, 0, 0.2049], ["F", "2a", 0.6288, 0, 0.8291], ["F", "2a", 0.8664, 0, 0.2779], ["F", "4b", 0.1432, 0.2883, 0.3343], ["F", "4b", 0.364, 0.1878, 0.8619]], "relaxed_in": "r²SCAN", "starting_structure": "a calculated one from the Alexandria database"}, "ground_state": {"method": "r²SCAN", "program": "our DFT code", "energy_above_hull_meV_per_atom": 14, "magnetic_order": "none"}, "notes_on_the_results": {"notes": ["Charges from +1 to −1 were calculated, in a supercell of 55 atoms whose images lie 9.6 Å apart. There, at one mean-value k-point, away from Γ, VASP relaxed ten defect structures with PBEsol, and then, with r²SCAN, the best at each charge that the defect held. A relaxation stops, often at its first step in the second functional, once it is predicted to gain under 4 meV more in the first or 8 meV in the second, and that gain is counted. One that runs out of steps may have up to 50 meV left. The size correction (after Kumagai and Oba) uses a static permittivity of 7 to 35 by axis. Of two sites it is on the one that is lowest at a charge of −1, by 0.12 eV in PBEsol. Its other charges were started only there, and on another site its levels may differ.", "VASP then ran HSE06 on two of the defect's structures and on the perfect cell, with the atoms held. Those are the states that were stable in r²SCAN or might become so, and the hybrid hasn't tested any other charge. The valence-band top is the perfect cell's highest level, moved by r²SCAN's step from its k-point to the true top, and the gap of 3.5 eV is HSE06's by our DFT code. These values leave out spin–orbit coupling, which narrows the ground state's gap by 0.09 eV.", "As the Fermi level rises through the gap, the defect's charge goes from 0 to −1. (0/−1) lies 0.80 eV above the valence-band top and 2.69 eV below the conduction-band bottom. No positive state was found to be stable in the gap (but no starting structure put a second hole into the first one's distortion).", "Counting from the valence-band top, the study from r²SCAN's energies, in the same gap, has (0/−1) at 1.97 eV. That study's energy at a charge of 0 isn't plain r²SCAN's, whose self-interaction tends to spread a carrier. The trapped hole's energy is taken from its orbital, as calculated in the same structure without that carrier.", "At a charge of −1, its 6 nearest F (at first 2.40 to 2.50 Å away) move by up to 0.2 Å outwards and 0.1 Å inwards. At a charge of 0, with one unpaired electron and 63% of the atoms' spin on one Ag, its 6 nearest F (at first 2.40 to 2.50 Å away) move by up to 0.2 Å outwards.", "With self-interaction taken out, the study in r²SCAN traps a hole 1.97 eV from the valence-band top, at a charge of 0. Methods can differ by half an eV or more on such a carrier, even on one structure.", "HSE06 often makes so wide a gap too narrow, by a few tenths of an eV or, in the widest, by over 2 eV, so levels may lie further from one edge or both than is given, and one just inside the true gap may be missed."]}, "run_times": {"this_property": ["Our DFT code, r²SCAN single point (11 atoms, 60 k-points): 12 s on 4 vCPUs (AMD EPYC).", "Our DFT code, HSE06 single point with band energies (11 atoms, 60 k-points, bands at 3 k-points): 76 s on 16 vCPUs (AMD EPYC).", "Our DFT code, r²SCAN single point with band energies (11 atoms, 128 k-points, bands at 4 k-points): 19 s on 4 vCPUs (AMD EPYC).", "Our DFT code, r²SCAN DFPT Γ-point phonons, permittivity and Born charges with their ground state (11 atoms, 100 k-points, further k-points of its own for the field's response): 63 s on 16 vCPUs (AMD EPYC).", "pydefect, finite-size charge corrections, 19 runs: 2 to 3 s each on 4 vCPUs (AMD EPYC), summing to 49 s.", "Its runs, timed or not, include those on the perfect crystal, and the semilocal search for the defect's structures."]}}